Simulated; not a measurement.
{"formula": "Cu2HgSiSeS3", "space_group": "Cm", "property": "surface energy and band edges", "of": {"face": "(1 1 -1)", "terminations": ["Hg, with S at 0.75 Å and Cu at 1.17 Å beneath it as cut", "S, with Cu at 0.38 Å and S at 1.27 Å beneath it as cut"]}, "method": {"name": "r²SCAN on a slab", "program": "dft"}, "notes": ["The cut breaks 6.1 Cu–S (2.29 to 2.30 Å) and 6.1 Hg–S (2.56 to 2.61 Å) bonds per nm², for the two new faces together.", "The slab's two sides differ, so its energy and stress are their means, and any pair of numbers is in the order of the terminations.", "The slab is bare and stoichiometric. A learned potential (PET-OMat) chose its cut.", "The values leave out spin–orbit coupling.", "The remaining notes are on the crystal's structure and ground state.", "r²SCAN puts Cu's and Ag's filled d levels too high, so such a compound's gap is typically 0.6 to 1.1 eV too narrow, and can close."], "caution": "Some of these results are doubtful; see the notes after them.", "structure": {"cell": {"a": 7.843, "b": 7.825, "c": 6.487, "beta": 126.53}, "sites": [["Cu", "4b", 0, 0.2352, 0], ["Hg", "2a", 0.4923, 0, 0.488], ["Si", "2a", 0.9786, 0, 0.4771], ["Se", "2a", 0.3418, 0, 0.7573], ["S", "2a", 0.8973, 0, 0.7409], ["S", "4b", 0.3579, 0.2832, 0.2236]], "relaxed_in": "r²SCAN", "starting_structure": "a calculated one from the Open Quantum Materials Database", "slab": {"atoms": 40, "thickness_A": 24.4, "surface_cell": {"a": 5.54, "b": 6.52, "gamma": 114.7}}}, "values": {"mean_surface_energy_J_per_m2": null, "ionisation_energy_eV": null, "electron_affinity_eV": null}, "ground_state": {"method": "r²SCAN", "program": "dft", "energy_above_hull_meV_per_atom": 30, "magnetic_order": "none"}, "notes_on_the_results": {"notes": ["As cut, the slab has an electric field inside, from a polar cut or from charge that passes between its sides, and it wasn't relaxed. Another termination of this face needn't have one. Such a field tilts a slab's levels, and makes its energy depend on its thickness. So its figures are unreliable, and none is given as a value."], "on_the_method": {"known_error": "None applies, since it gives no value."}}, "run_times": {"this_property": ["The learned potential PET-OMat, first guess at the structure, which DFT may not use (8 atoms): 18 s on 4 vCPUs (AMD EPYC).", "The learned potential PET-OMat, screening and relaxations of candidate slabs, 4 runs (at most 128 atoms): from 61 s (1 face) to 2.8 min (13 faces) on 16 vCPUs, summing to 6.2 min.", "r²SCAN single point, 7 runs: from 13 s (16 atoms, 105 k-points) to 5.0 min (80 atoms, 54 k-points, cell with vacuum) on 16 vCPUs, summing to 16 min.", "r²SCAN single point, 6 runs: from 14 s (8 atoms, 252 k-points) to 2.8 min (8 atoms, 1,260 k-points) on 4 vCPUs, summing to 6.3 min.", "r²SCAN relaxation in a fixed cell, 5 runs (cell with vacuum): from 24 s (24 atoms, 16 k-points, 5 steps) to 4.0 min (80 atoms, 12 k-points, 9 steps) on 16 vCPUs (AMD EPYC), summing to 9.6 min.", "r²SCAN single point, 13 runs: from 15 s (24 atoms, 25 k-points, cell with vacuum) to 5.2 min (80 atoms, 54 k-points, cell with vacuum) on 16 vCPUs (AMD EPYC), summing to 19 min.", "r²SCAN single point, 2 runs: 30 s (24 atoms, 9 k-points, cell with vacuum) and 32 s (8 atoms, 210 k-points) on 4 vCPUs (AMD EPYC).", "r²SCAN single point with band energies, 3 runs (cell with vacuum): from 59 s (40 atoms, 25 k-points, bands at 20 k-points) to 3.3 min (80 atoms, 15 k-points, bands at 17 k-points) on 16 vCPUs (AMD EPYC), summing to 7.3 min.", "r²SCAN single point with band energies (8 atoms, 100 k-points, bands at 1 k-point): 13 s on 4 vCPUs (AMD EPYC).", "HSE06 single point with band energies (8 atoms, 100 k-points, bands at 4 k-points): 38 s on 16 vCPUs (AMD EPYC).", "HSE06 single point, 3 runs (cell with vacuum): from 61 s (24 atoms, 9 k-points) to 2.8 min (48 atoms, 6 k-points) on 16 vCPUs (AMD EPYC), summing to 6.5 min.", "r²SCAN relaxation in a fixed cell (48 atoms, 12 k-points, cell with vacuum, 6 steps): 75 s on 16 vCPUs (AMD EPYC).", "r²SCAN single point with band energies (8 atoms, 128 k-points, bands at 1 k-point): 10 s on 4 vCPUs (Intel Xeon 6975P-C).", "Together these used 18 vCPU-hours.", "These runs were for 6 cuts of its faces together."]}}